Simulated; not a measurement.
{"formula": "CaCoRuO6", "space_group": "P312", "property": "electronic permittivity and Born charges", "method": {"name": "HSE06 perturbation theory, with the ions held, on the structure from r²SCAN+U (U = 2.3 eV on Co), in its magnetic order and averaged over that order's domains", "program": "dft", "known_error": "In our tests of HSE06 on 15 magnetic insulators, beside four in which it gave no value or didn't finish, the electronic permittivity was typically 6% from the measured one, and no crystal's mean error was much over 10%, except in two compounds of Eu, whose values were 20 and 51% too high, but no tested crystal had a moment on a 4d or 5d metal."}, "notes": ["The indices and the reflectance, at normal incidence, hold well below the gap and above the vibrations, and the polarisability is by Clausius and Mossotti's relation. A single permittivity is a mean over directions, and the single index and the reflectance follow from the mean electronic permittivity. The principal indices are listed lowest first, and the birefringence is their spread.", "Tensors have x along a and y in the plane of a and b, and a Born tensor is that of the atom at its site's listed position, with a row for each direction of the field.", "The structure's stability wasn't tested in HSE06.", "The remaining notes are on the crystal's structure and ground state.", "r²SCAN+U can choose the wrong magnetic order, or give one to a crystal that really has none."], "caution": "Some of these results are doubtful; see the notes after them.", "structure": {"cell": {"a": 4.986, "c": 4.964}, "sites": [["Ca", "1a", 0, 0, 0], ["Co", "1d", "1/3", "2/3", 0.5], ["Ru", "1f", "2/3", "1/3", 0.5], ["O", "6l", 0.003, 0.3816, 0.7089]], "relaxed_in": "r²SCAN+U (U = 2.3 eV on Co)", "starting_structure": "a calculated one from the Alexandria database"}, "values": {"electronic_permittivity": 8.06, "refractive_index": 2.84, "principal_refractive_indices": [2.09, 3.148, 3.148], "birefringence": 1.058, "reflectance_below_the_gap": 0.23, "electronic_polarisability_Å3_per_formula_unit": 17.9, "electronic_permittivity_tensor": [[9.91, 0, 0], [0, 9.91, 0], [0, 0, 4.37]], "born_charges_e": [{"site": "Ca", "mean": 2.94, "tensor": [[2.55, 0, 0], [0, 2.55, 0], [0, 0, 3.72]]}, {"site": "Co", "mean": 1.47, "tensor": [[1.72, 0, 0], [0, 1.72, 0], [0, 0, 0.96]]}, {"site": "Ru", "mean": 5.88, "tensor": [[6.65, 0, 0], [0, 6.65, 0], [0, 0, 4.33]]}, {"site": "O", "mean": -1.71, "tensor": [[-2.64, 0.07, -1.44], [-1.09, -1.0, -0.16], [-0.68, 0.28, -1.5]]}]}, "ground_state": {"method": "r²SCAN+U", "program": "dft", "energy_above_hull_meV_per_atom": 72, "magnetic_order": "antiferromagnetic"}, "notes_on_the_results": {"notes": ["Where the gap without exact exchange is narrow or closed, as it is here, HSE06's electronic permittivity can be far off.", "The remaining notes are on the crystal's structure and ground state.", "The crystal has moments on Ru, which has no U, and in our tests on such compounds so narrow a gap in r²SCAN+U was typically a seventh of HSE06's.", "The ground state leaves out spin–orbit coupling, which is strong on Ru, and can change or remove the moments, and with them the order and any gap."]}, "run_times": {"this_property": ["HSE06 single point (18 atoms, 36 k-points, spin-polarised): 5.7 min on 16 vCPUs (Intel Xeon).", "HSE06 DFPT permittivity and Born charges with their ground state (18 atoms, 36 k-points, further k-points of its own for the field's response, spin-polarised): 7.6 min on 32 vCPUs (Intel Xeon).", "Together these used 5.6 vCPU-hours."]}}